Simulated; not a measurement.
{"formula": "Ti2CoRh", "space_group": "P4/mmm", "property": "electric field gradients and quadrupole couplings", "method": {"name": "r²SCAN", "program": "dft", "known_error": "In our tests on 74 crystals, none a known magnet or with a U, 83 quadrupole couplings lay typically 10% from the measured ones, but small ones can be far off, and in four salts with nearly degenerate d orbitals Fe's Mössbauer splittings were mostly 1.6 to 3 times too large."}, "notes": ["The gradients are for atoms at rest. Vzz is the tensor's principal value of largest size. A coupling is the size of eQVzz/h, for the isotope's tabulated quadrupole moment Q (Stone, IAEA, INDC(NDS)-0833, 2021).", "The gradients are those of the magnetic state, whose order, uneven filling of the orbitals or slight distortion can give a site a gradient or an asymmetry that the structure's symmetry forbids. Where it makes a site's atoms differ, the largest is given. An NQR line leaves out the hyperfine field of that order, which would split it.", "The remaining notes are on the crystal's structure and ground state.", "r²SCAN can give a metal moments that are too large, or that the real one lacks, and can choose the wrong order."], "caution": "Some of these results are doubtful; see the notes after them.", "structure": {"cell": {"a": 3.001, "c": 6.24}, "sites": [["Ti", "2g", 0, 0, 0.2383], ["Co", "1c", 0.5, 0.5, 0], ["Rh", "1d", 0.5, 0.5, 0.5]], "relaxed_in": "r²SCAN", "starting_structure": "a calculated one from the Alexandria database"}, "values": {"sites": {"Ti": {"Vzz_1e21_V_per_m2": -0.57, "asymmetry": 0.0, "isotope": "49Ti", "quadrupole_coupling_size_MHz": 3.37, "highest_NQR_line_MHz": 0.723}, "Co": {"Vzz_1e21_V_per_m2": 1.58, "asymmetry": 0.0, "Vzz_axis": "along c", "isotope": "59Co", "quadrupole_coupling_size_MHz": 16.0, "highest_NQR_line_MHz": 3.43}, "Rh": {"Vzz_1e21_V_per_m2": -2.8, "asymmetry": 0.0}}}, "ground_state": {"method": "r²SCAN", "program": "dft", "energy_above_hull_meV_per_atom": 0, "magnetic_order": "antiferromagnetic"}, "notes_on_the_results": {"notes": ["By Löwdin's projections, Co's d orbitals hold 7.76 electrons, and dxy + dx²−y² − (dxz + dyz)/2 − dz² is −0.04, with z along the axis of Vzz. These counts move charge from anions to cations, so they compare only between sites with like neighbours, and to about 0.03 electron. A positive imbalance makes Vzz more positive, but uneven p orbitals, which aren't counted, often outweigh it.", "At Ti and Rh, a coarser mesh of k-points may change the gradient by up to a quarter, or by 0.04 × 10²¹ V/m² where it is small.", "The remaining notes are on the crystal's structure and ground state.", "Against the structure on which the magnetic orders were first compared, the lowest one's relaxation strains the crystal by up to 2.0%."]}, "run_times": {"this_property": ["r²SCAN single point with electric field gradients, 2 runs (8 atoms, spin-polarised): 25 s (1,734 k-points) and 38 s (3,528 k-points) on 16 vCPUs (AMD EPYC).", "r²SCAN single point (8 atoms, 1,936 k-points, spin-polarised): 38 s on 16 vCPUs (AMD EPYC).", "Together these used 27 vCPU-minutes."]}}